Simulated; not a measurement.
{"property": "XPS core-level shifts at a defect", "host": "germanium", "formula": "Ge", "space_group": "Fd-3m", "defect": "N on a site of Ge next to N on a site of Ge", "symbol": "N_Ge–N_Ge(0)", "charge": 0, "series": ["Core-level shifts of N in germanium", "Core-level shifts of the host's atoms around a guest on a site of Ge next to N on a site of Ge in germanium"], "method": "Every value is calculated by DFT, and not measured, in the plane-wave PAW program VASP 6.6.1. The cell has 216 sites, on the measured lattice (at 298 K, doi:10.1107/S0021889875010965), with one mean-value k-point, a cutoff of 410 eV, a finer grid for the density than usual and the PAW files Ge_GW and N. The Ge that gets a hole has Ge_d_GW instead, whose d shell is in the valence, both with the hole and without, but not in the relaxation or the table of atoms. The start is the lowest state of this charge in an earlier search of many sites, shapes and spins, in r²SCAN and HSE06. Its relaxation is in the meta-GGA r²SCAN, as a closed shell. That state's bonds, charges and core levels are used to choose at most three atoms, within 5.5 Å of the defect. On that structure, r²SCAN, the screened hybrid HSE06 and the GGA PBEsol give each one's binding energy as the difference of two total energies (ΔSCF), without and with a whole core hole. Its electron leaves the cell, the valence electrons relax, and the atoms and the other core electrons are held. The hole has no spin, and there is no spin–orbit coupling. Such an energy holds a constant of the PAW file, so only its shift is given, from a reference in the same supercell. Our own code aligns each cell with the perfect one by its far atoms' core levels, and takes out the potential of a charged defect's images, as Kumagai and Oba's point charges (Phys. Rev. B 89, 195205) in the crystal's calculated static permittivity. Bader charges are from critic2, with the smooth valence density summed in the whole density's basins, so they can differ from all-electron ones. The warm-ups start from neutral atoms' density, which in a charged cell draws a harmless warning from VASP's mixer (BRMIX).", "definitions": "A positive shift is to a higher binding energy. It's that between two peaks of one sample, with one Fermi level, in the limit of few defects. A defect that moves the Fermi level also moves all the peaks together, which isn't counted. A charged defect's own potential is counted, with no screening by free carriers or by a nearby defect of the other sign. The initial-state part is from the Kohn–Sham core level in the ground state, and the screening part is the rest, which is negative where the electrons screen the hole better than at the reference. The final state is the one that an SCF with a closed shell reached, and there are no satellites, widths or intensities. Few atoms lie beside a dilute defect, so a shift doesn't show that its peak could be seen. A small v is a vacancy.", "lab_check": "This method missed its lab check, whose mark was a mean miss of 25%. On 36 shifts of a host's atom with one or two known bonds changed, r²SCAN's mean miss was 0.63 eV, or 56% of the measured shifts' mean size (59% in HSE06 and 52% in PBEsol). Of the 34 that were measured at 0.3 eV or more, it gave 33 the right sign and 1 almost no shift, but it gave the smaller shift of Si–H in silicon the wrong sign. All are lines of O, C, Si, Ge or As, so no metal's line was checked, and none was measured at a lone defect in a bulk crystal. They are of the same bond at a surface, at an interface or in a film, where its strain, screening and charge differ. Our shift was too large in 13 of the 14 where our defect was charged (mostly O–H), and too small in 15 of the 22 where it was neutral. On 6 shifts between two forms of a guest, mostly in heavily doped or implanted samples, r²SCAN's mean miss was 2.55 eV (89%), with every sign right. Most of that miss is from two shifts in SiO₂ between forms of opposite charge, which it made about 2.5 times too large.", "known_error": "In our tests in r²SCAN, a cell about twice as large moved 35 shifts at 16 charged defects by a mean 0.02 eV (1.5% of their mean size) and at most 0.08, and 12 shifts at 6 neutral ones by a mean 0.04 eV (6%) and at most 0.15, at a deep defect in silicon. A cutoff of 600 eV with harder PAW files for the light elements moved 20 shifts by a mean 0.01 eV (0.7%). Like atoms' core levels in the perfect cells differ by up to 0.04 eV, and mostly by under 0.01, so a shift of under 0.1 eV means little. Searching 61 defects again, with three times the random moves, found a lower state at 7 of their 183 stable charges (4%).", "notes": ["With one k-point, atoms that should be alike beside a deep defect in silicon can differ in their places and shifts, and the most shifted of them is the one given. This host's narrow gap probably gives it the same error."], "lines": [{"line": "N 1s", "atom": "N1", "which": "the defect's own N", "neighbours_in_r²SCAN": "3 Ge at 1.94 Å", "Bader_charge_in_r²SCAN_e": -1.38, "against": "the line of N_Ge(-1) in the same crystal", "shift_eV": {"r²SCAN": 0.47, "HSE06": 0.46}, "no_value": {"PBEsol": "In the ground state, holes spilt into the valence band."}, "agreement_between_methods": "The two methods agree on the sign. They span 0.01 eV, or 2% of their mean size.", "parts_in_r²SCAN_eV": {"initial_state": 0.35, "screening": 0.12}, "alignment_and_images_included_in_r²SCAN_eV": 0.11, "reference_sites_in_r²SCAN": [{"neighbours": "3 Ge at 1.94 to 1.95 Å", "Bader_charge_e": -1.38}]}, {"line": "Ge 2p", "atom": "Ge5", "which": "the Ge whose bonds the defect changes most, or one of several such, which is on or near a site of its own, 1.9 Å from the nearest part of the defect", "neighbours_in_r²SCAN": "1 N at 1.94 Å and 3 Ge at 2.46 to 2.52 Å", "Bader_charge_in_r²SCAN_e": 0.51, "against": "the line of Ge in the perfect crystal", "shift_eV": {"r²SCAN": 0.45, "HSE06": 0.47}, "no_value": {"PBEsol": "In the ground state, holes spilt into the valence band."}, "agreement_between_methods": "The two methods agree on the sign. They span 0.02 eV, or 4% of their mean size.", "parts_in_r²SCAN_eV": {"initial_state": 0.3, "screening": 0.15}, "alignment_and_images_included_in_r²SCAN_eV": -0.06, "reference_sites_in_r²SCAN": [{"neighbours": "4 Ge at 2.45 Å", "Bader_charge_e": 0.0}]}], "structure_in_r²SCAN": {"shape": "One N lies 0.61 Å from a 4-fold site of Ge, with 3 Ge at 1.94 Å. One N lies 0.61 Å from a 4-fold site of Ge, with 3 Ge at 1.94 Å. Those two atoms are 3.66 Å apart.", "largest_force_eV_per_Å": 0.03, "triplet_above_the_closed_shell_at_this_structure_and_k_point_eV": 0.47, "references": {"N_Ge(-1)": "One N lies 0.86 Å from a 4-fold site of Ge, with 3 Ge at 1.94 to 1.95 Å."}, "primitive_cell_Å": ["0.0000 2.8289 -2.8289", "-2.8285 -2.8288 0.0000", "0.0000 2.8289 2.8289"], "supercell_matrix": [[3, 6, 3], [3, 0, 3], [3, 0, -3]], "nearest_image_Å": 17}, "run_times": ["r²SCAN relaxation in VASP, with core levels and a triplet's single point, 2 runs (216 atoms): 1,691 to 1,896 s each on 16 vCPUs (AMD EPYC).", "r²SCAN relaxation of the perfect cell in VASP, with core levels (216 atoms): 403 s on 16 vCPUs (AMD EPYC).", "r²SCAN single point in VASP, and its Bader charges in critic2, 3 runs (216 atoms): 880 to 966 s each on 16 vCPUs (AMD EPYC).", "r²SCAN single points without a core hole and with each, in VASP, from a semilocal warm-up, 4 runs (216 atoms): 1,184 to 1,481 s each on 16 vCPUs (AMD EPYC).", "HSE06 single point without a core hole, in VASP, from a semilocal warm-up, 5 runs (216 atoms): 1,335 to 3,359 s each on 16 vCPUs (AMD EPYC, Intel Xeon).", "HSE06 single point with a core hole, in VASP, from a semilocal warm-up, 4 runs (216 atoms): 1,995 to 2,894 s each on 16 vCPUs (AMD EPYC).", "PBEsol single points without a core hole and with each, in VASP, from a semilocal warm-up, 4 runs (216 atoms): 379 to 491 s each on 16 vCPUs (AMD EPYC).", "PBEsol single point without a core hole, in VASP, from a semilocal warm-up (216 atoms): 180 s on 16 vCPUs (AMD EPYC)."]}